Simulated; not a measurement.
{"material": "amorphous AlSmO₃ on InAs", "family": "amorphous insulators on silicon, germanium and other cubic channels", "design": {"channel": "InAs", "host": "Sm", "guest": "Al", "share": 0.5, "nitrogen": 0}, "what": "one periodic stack of amorphous AlSmO₃ and InAs(001), with two interfaces", "formula": "Al32In48Sm32As40O108", "method": "A stack is periodic, with two abrupt interfaces on InAs(001), and has no native oxide, interlayer, hydrogen or fixed charge. Both of the channel's faces end in In. The insulator has just enough extra anions to take the electrons of the faces' cut bonds. The insulator was melted and quenched between the faces by the learned potential PET-MAD, with every mass set to 25 u, under restraints that keep the channel whole, its back bonds free of anions, the anions apart and the film unpolarised. Then r²SCAN relaxed it for up to about eight steps at one k-point, with the channel's inner planes held, and lined up the two sides by the potentials at their atoms. The insulator's edges are medians over 6 cells of the glass alone, which PET-MAD quenched and r²SCAN relaxed. They are from PBE0 with 1/ε∞ of exact exchange, in one snapshot of PET-MAD's zero-point and 300 K vibrations. The channel's edges are HSE06's at r²SCAN's lattice, with the valence edge raised as spin–orbit coupling raises r²SCAN's. The code is our DFT code, but for the channel's lattice and spin–orbit shift and the glass's ε∞, which are VASP's.", "check_against_measurements": {"summary": "This method failed its check, against internal photoemission from one group on 12 channels and photoemission from seven groups on silicon. Between channels, a change in the insulator's conduction edge over the channel's valence edge was 0.68 eV off (root mean square), where 0.5 was allowed and predicting no change gives 0.70. A change of insulator was 0.69 eV off for electrons, against 0.64, and 0.87 for holes, against 0.92. Without silica, both were about twice as far off as predicting no change. Against internal photoemission, the conduction edges of insulators other than silica lay 0.5 eV too low on silicon, on average, and 0.5 eV too high on germanium. Barriers for holes were 0.7 eV too high on average, and Al₂O₃'s and HfO₂'s on silicon 0.9 to 2.3 eV too high. Nine of the alloy channels weren't compared, SiGe among them. The channel's gap, which the barrier for electrons subtracts, is unchecked, as are the density, the permittivity and the bonds.", "properties": {}}, "known_limit": "Where our DFT code holds a lanthanide's 4f shell in the core, it uses pslibrary's PAW files with an added f projector. That projector was set by agreement with VASP, so a repeat in VASP isn't wholly independent.", "caveats": ["The potential feels no long-range field, and it sets where the ions near the interface end up, and so the interface's dipole. Melting eight pairs again in r²SCAN moved their mean barriers by up to 0.7 eV, and the standard errors leave that out.", "A stack has a gap if r²SCAN gives it over 0.3 eV at its one k-point. The others are averaged in, and the mean is unsound if they are the majority.", "The learned potential treated Sm as Y. DFT has Sm with its 4f shell in the core, so the edges leave out any 4f levels.", "By our own rule, a cell is partly crystallised if its cations' strongest Bragg peak is over half a perfect crystal's. Glassy ones have 0.15 to 0.4 of it, and some lie between.", "The hybrid's gaps of these glasses can miss those of real films by about 2 eV either way. Silica's is 9.9 eV against a measured 8.9 (Afanas'ev and Stesmans, 2000)."], "against_photoemission": "This very pair wasn't compared. In the check's Al₂O₃ on InAs, the insulator's conduction edge over the channel's valence edge is 0.26 eV above one group's measured value, and the barrier for holes is 0.80 eV above what follows from that group's gap of the insulator. This design may miss by another amount.", "this_stack": {"electron_barrier_ev": 3.709, "hole_barrier_ev": 2.283, "r2scan_gap_at_one_k_point_ev": 1.327}, "mean_of_all_stacks": {"electron_barrier_ev": 3.504, "hole_barrier_ev": 2.487, "percent_with_a_gap": 100.0}, "partly_crystallised": false, "strongest_bragg_peak_of_the_cations": 0.128, "mean_atom_of_the_channel_faces": {"bonds_to_insulator_anions": 2.312, "bonds_to_insulator_cations": 0.188, "bonds_along_the_face": 0.0, "share_with_under_four_bonds": 0.062}, "largest_force_left_ev_angstrom": 0.634, "quench_ps": 13.8, "structure_from_learned_potential": {"lattice_angstrom": [[12.219, 0.0, 0.0], [0.0, 12.219, 0.0], [0.0, 0.0, 33.31]], "sites_fractional": [["In", 0.013, 0.0258, 0.4541], ["In", 0.2519, 0.2567, 0.4499], ["In", 0.0168, 0.5115, 0.4695], ["In", 0.232, 0.7517, 0.4591], ["In", 0.4375, 0.9861, 0.4534], ["In", 0.7958, 0.2931, 0.4569], ["In", 0.5114, 0.5228, 0.4444], ["In", 0.7101, 0.74, 0.4595], ["As", 0.1235, 0.3937, 0.4135], ["As", 0.3739, 0.1356, 0.405], ["As", 0.1197, 0.8806, 0.4113], ["As", 0.3618, 0.6369, 0.4106], ["As", 0.6417, 0.3843, 0.4098], ["As", 0.8729, 0.1348, 0.4115], ["As", 0.6056, 0.8845, 0.4145], ["As", 0.8733, 0.6306, 0.421], ["In", 0.0049, 0.2557, 0.3669], ["In", 0.246, 0.998, 0.3644], ["In", 0.9945, 0.7479, 0.3687], ["In", 0.2504, 0.5027, 0.365], ["In", 0.5139, 0.2602, 0.365], ["In", 0.7457, 0.0009, 0.368], ["In", 0.4993, 0.7535, 0.3657], ["In", 0.7631, 0.5128, 0.3663], ["As", 0.125, 0.125, 0.321], ["As", 0.375, 0.375, 0.321], ["As", 0.125, 0.625, 0.321], ["As", 0.375, 0.875, 0.321], ["As", 0.625, 0.125, 0.321], ["As", 0.875, 0.375, 0.321], ["As", 0.625, 0.625, 0.321], ["As", 0.875, 0.875, 0.321], ["In", 0.0, 0.0, 0.2751], ["In", 0.25, 0.25, 0.2751], ["In", 0.0, 0.5, 0.2751], ["In", 0.25, 0.75, 0.2751], ["In", 0.5, 0.0, 0.2751], ["In", 0.75, 0.25, 0.2751], ["In", 0.5, 0.5, 0.2751], ["In", 0.75, 0.75, 0.2751], ["As", 0.125, 0.375, 0.2293], ["As", 0.375, 0.125, 0.2293], ["As", 0.125, 0.875, 0.2293], ["As", 0.375, 0.625, 0.2293], ["As", 0.625, 0.375, 0.2293], ["As", 0.875, 0.125, 0.2293], ["As", 0.625, 0.875, 0.2293], ["As", 0.875, 0.625, 0.2293], ["In", 0.0, 0.25, 0.1834], ["In", 0.25, 0.0, 0.1834], ["In", 0.0, 0.75, 0.1834], ["In", 0.25, 0.5, 0.1834], ["In", 0.5, 0.25, 0.1834], ["In", 0.75, 0.0, 0.1834], ["In", 0.5, 0.75, 0.1834], ["In", 0.75, 0.5, 0.1834], ["As", 0.125, 0.125, 0.1376], ["As", 0.375, 0.375, 0.1376], ["As", 0.125, 0.625, 0.1376], ["As", 0.375, 0.875, 0.1376], ["As", 0.625, 0.125, 0.1376], ["As", 0.875, 0.375, 0.1376], ["As", 0.625, 0.625, 0.1376], ["As", 0.875, 0.875, 0.1376], ["In", 0.997, 0.0076, 0.0908], ["In", 0.2528, 0.2486, 0.0933], ["In", 0.9983, 0.502, 0.0909], ["In", 0.2483, 0.7546, 0.0901], ["In", 0.4972, 0.0029, 0.0934], ["In", 0.7427, 0.2585, 0.0893], ["In", 0.5045, 0.4935, 0.0925], ["In", 0.7521, 0.7466, 0.093], ["As", 0.1383, 0.3808, 0.0483], ["As", 0.3893, 0.1384, 0.0466], ["As", 0.1456, 0.9061, 0.0454], ["As", 0.3696, 0.6103, 0.0438], ["As", 0.645, 0.4059, 0.0428], ["As", 0.8696, 0.1294, 0.0401], ["As", 0.622, 0.8744, 0.0499], ["As", 0.8765, 0.6313, 0.0438], ["In", 0.0254, 0.2482, 0.0038], ["In", 0.2598, 0.0486, 0.9939], ["In", 0.994, 0.7899, 0.0117], ["In", 0.2734, 0.4696, 0.9923], ["In", 0.5059, 0.285, 0.0055], ["In", 0.7599, 0.971, 0.0002], ["In", 0.5243, 0.7164, 0.0099], ["In", 0.7774, 0.5571, 0.9757], ["Al", 0.7354, 0.5352, 0.7525], ["O", 0.523, 0.7622, 0.8117], ["O", 0.1058, 0.8571, 0.6939], ["Sm", 0.475, 0.5149, 0.6571], ["O", 0.6455, 0.936, 0.7224], ["Al", 0.4368, 0.2066, 0.7934], ["Al", 0.1817, 0.7, 0.9394], ["Al", 0.0369, 0.4986, 0.9391], ["Al", 0.5613, 0.8574, 0.6886], ["O", 0.5895, 0.3041, 0.7062], ["Al", 0.7178, 0.974, 0.5958], ["O", 0.6354, 0.8579, 0.5937], ["O", 0.4923, 0.0851, 0.8866], ["O", 0.4681, 0.7897, 0.7214], ["Al", 0.2922, 0.0931, 0.7401], ["Sm", 0.5367, 0.8949, 0.5411], ["Al", 0.5751, 0.3445, 0.5081], ["O", 0.9288, 0.7593, 0.5335], ["O", 0.3191, 0.7275, 0.9401], ["O", 0.7595, 0.2495, 0.889], ["O", 0.761, 0.8136, 0.8026], ["O", 0.9859, 0.0695, 0.6937], ["O", 0.6665, 0.6225, 0.5858], ["O", 0.6845, 0.0013, 0.8328], ["Sm", 0.4441, 0.6467, 0.7655], ["Sm", 0.6938, 0.419, 0.5955], ["Al", 0.3365, 0.4272, 0.7492], ["O", 0.1056, 0.6673, 0.4879], ["O", 0.4051, 0.5212, 0.7177], ["Sm", 0.9752, 0.3485, 0.5532], ["O", 0.195, 0.7967, 0.5458], ["Al", 0.7739, 0.7106, 0.6773], ["Sm", 0.3599, 0.042, 0.6343], ["Sm", 0.5651, 0.1133, 0.7095], ["Sm", 0.8157, 0.2557, 0.7619], ["O", 0.0465, 0.8739, 0.615], ["O", 0.8712, 0.8093, 0.6947], ["O", 0.7587, 0.2335, 0.5732], ["Al", 0.0535, 0.6144, 0.8625], ["O", 0.2688, 0.6987, 0.7587], ["O", 0.5783, 0.2004, 0.9509], ["O", 0.0716, 0.0286, 0.8113], ["O", 0.7596, 0.7976, 0.9034], ["O", 0.4663, 0.2724, 0.8388], ["O", 0.3325, 0.4063, 0.6463], ["O", 0.5955, 0.5079, 0.7685], ["O", 0.463, 0.4243, 0.493], ["O", 0.4977, 0.4494, 0.5922], ["O", 0.5649, 0.369, 0.897], ["Sm", 0.3178, 0.7311, 0.5977], ["O", 0.41, 0.5693, 0.8663], ["Al", 0.1514, 0.5262, 0.5646], ["O", 0.258, 0.1394, 0.8813], ["Al", 0.5723, 0.3648, 0.7539], ["Al", 0.5339, 0.0613, 0.9377], ["Al", 0.2751, 0.913, 0.5353], ["Sm", 0.176, 0.4567, 0.6616], ["Sm", 0.1576, 0.183, 0.82], ["O", 0.0906, 0.4599, 0.5227], ["O", 0.3353, 0.8732, 0.4869], ["Sm", 0.6718, 0.7341, 0.8512], ["Sm", 0.6415, 0.1695, 0.8402], ["O", 0.275, 0.8794, 0.6443], ["Al", 0.4074, 0.1606, 0.5392], ["O", 0.752, 0.6521, 0.7244], ["Al", 0.1116, 0.2819, 0.7259], ["O", 0.4586, 0.6835, 0.6361], ["O", 0.5476, 0.7924, 0.8991], ["Sm", 0.3397, 0.3678, 0.5855], ["O", 0.3806, 0.3509, 0.9701], ["Sm", 0.5357, 0.4609, 0.8416], ["O", 0.141, 0.1518, 0.9703], ["O", 0.0305, 0.361, 0.955], ["Al", 0.8057, 0.1851, 0.6211], ["O", 0.0811, 0.494, 0.8882], ["Al", 0.1675, 0.1505, 0.5194], ["O", 0.8974, 0.9454, 0.7601], ["Al", 0.1334, 0.682, 0.7735], ["O", 0.5084, 0.9724, 0.6622], ["Sm", 0.2893, 0.8075, 0.7066], ["Sm", 0.0139, 0.0261, 0.5741], ["O", 0.6558, 0.4409, 0.5313], ["O", 0.3749, 0.9187, 0.5734], ["O", 0.5345, 0.1039, 0.7779], ["O", 0.8449, 0.9472, 0.5738], ["O", 0.2927, 0.5594, 0.5665], ["O", 0.1855, 0.6416, 0.6544], ["O", 0.6499, 0.7003, 0.9691], ["Al", 0.6577, 0.176, 0.5426], ["O", 0.2032, 0.3976, 0.7296], ["O", 0.131, 0.7176, 0.8865], ["O", 0.8877, 0.3979, 0.8359], ["O", 0.9133, 0.6377, 0.8595], ["O", 0.7354, 0.4075, 0.9563], ["Al", 0.6484, 0.8166, 0.9345], ["O", 0.433, 0.318, 0.7589], ["O", 0.6912, 0.5548, 0.8523], ["O", 0.1587, 0.5633, 0.9596], ["Al", 0.8545, 0.882, 0.5265], ["O", 0.9086, 0.3775, 0.4893], ["O", 0.3164, 0.1355, 0.7908], ["Sm", 0.0193, 0.4586, 0.7836], ["O", 0.948, 0.1629, 0.6172], ["Sm", 0.4164, 0.2711, 0.9051], ["Sm", 0.598, 0.9155, 0.7859], ["Al", 0.8284, 0.5302, 0.8398], ["Sm", 0.9289, 0.7763, 0.9166], ["O", 0.7467, 0.1397, 0.7236], ["O", 0.5249, 0.2468, 0.5438], ["O", 0.3628, 0.1754, 0.589], ["Sm", 0.2508, 0.4748, 0.8482], ["O", 0.0541, 0.191, 0.5458], ["O", 0.7249, 0.8477, 0.5073], ["O", 0.2579, 0.9546, 0.7401], ["O", 0.6521, 0.304, 0.7926], ["Sm", 0.0724, 0.9804, 0.7457], ["O", 0.8339, 0.1692, 0.8204], ["Sm", 0.5246, 0.5677, 0.5409], ["O", 0.3785, 0.1213, 0.6995], ["Al", 0.7014, 0.3726, 0.6842], ["Al", 0.0455, 0.1554, 0.657], ["O", 0.7701, 0.412, 0.7283], ["O", 0.1539, 0.3596, 0.8117], ["Sm", 0.0263, 0.7281, 0.6552], ["O", 0.8408, 0.5606, 0.7877], ["Sm", 0.1337, 0.2561, 0.9145], ["O", 0.6293, 0.9575, 0.9527], ["Al", 0.5837, 0.728, 0.6099], ["O", 0.9657, 0.8959, 0.8699], ["O", 0.1357, 0.1386, 0.468], ["O", 0.3624, 0.4949, 0.7954], ["O", 0.5862, 0.6402, 0.4811], ["O", 0.3029, 0.9091, 0.8699], ["Sm", 0.1264, 0.8858, 0.8454], ["O", 0.9541, 0.9747, 0.5083], ["O", 0.124, 0.5925, 0.8168], ["O", 0.0716, 0.8061, 0.7883], ["O", 0.6695, 0.2342, 0.4933], ["Al", 0.6745, 0.3162, 0.9247], ["O", 0.0157, 0.2208, 0.8695], ["O", 0.1526, 0.0691, 0.6373], ["Sm", 0.8237, 0.9918, 0.7003], ["O", 0.484, 0.7311, 0.5625], ["O", 0.1584, 0.1553, 0.7431], ["O", 0.2692, 0.3584, 0.8961], ["O", 0.2924, 0.2286, 0.5141], ["O", 0.765, 0.2998, 0.6471], ["O", 0.0768, 0.7807, 0.9583], ["O", 0.0322, 0.6189, 0.7436], ["O", 0.8638, 0.6565, 0.6406], ["O", 0.6397, 0.0439, 0.5587], ["O", 0.6494, 0.4835, 0.658], ["O", 0.0577, 0.6339, 0.5763], ["O", 0.9885, 0.3094, 0.7515], ["O", 0.1857, 0.0217, 0.5399], ["Al", 0.8818, 0.2639, 0.8583], ["Al", 0.35, 0.0312, 0.8909], ["Sm", 0.8863, 0.7492, 0.7597], ["O", 0.4534, 0.0485, 0.511], ["Sm", 0.3904, 0.7438, 0.8828], ["Sm", 0.8645, 0.9798, 0.8236], ["O", 0.3838, 0.0382, 0.9462], ["O", 0.8614, 0.4649, 0.5798], ["O", 0.9244, 0.5899, 0.9443], ["O", 0.0905, 0.2835, 0.6739], ["Al", 0.0708, 0.7275, 0.5357], ["O", 0.7486, 0.0578, 0.6375], ["Al", 0.1388, 0.9298, 0.649], ["O", 0.1421, 0.4126, 0.5974], ["O", 0.6472, 0.7633, 0.6611], ["O", 0.8689, 0.8623, 0.9759], ["Sm", 0.8504, 0.6356, 0.5777]]}, "structure_after_r2scan": {"lattice_angstrom": [[12.219, 0.0, 0.0], [0.0, 12.219, 0.0], [0.0, 0.0, 33.31]], "sites_fractional": [["In", 0.0182, 0.0205, 0.4538], ["In", 0.2745, 0.2704, 0.4562], ["In", 0.0072, 0.4916, 0.4681], ["In", 0.2268, 0.7359, 0.4615], ["In", 0.4323, 0.9755, 0.4509], ["In", 0.7829, 0.2777, 0.4539], ["In", 0.5049, 0.5017, 0.4432], ["In", 0.6944, 0.7115, 0.4571], ["As", 0.1279, 0.3833, 0.415], ["As", 0.3674, 0.1327, 0.4066], ["As", 0.1233, 0.8718, 0.4124], ["As", 0.3592, 0.6267, 0.4111], ["As", 0.6408, 0.3773, 0.4063], ["As", 0.8738, 0.1251, 0.4106], ["As", 0.6068, 0.8776, 0.4164], ["As", 0.8685, 0.6214, 0.4204], ["In", 0.0049, 0.2523, 0.3683], ["In", 0.2429, 0.9953, 0.3651], ["In", 0.9921, 0.7455, 0.3695], ["In", 0.2454, 0.498, 0.3653], ["In", 0.5066, 0.2519, 0.3652], ["In", 0.7435, 0.9963, 0.3681], ["In", 0.495, 0.7491, 0.3671], ["In", 0.762, 0.5111, 0.3651], ["As", 0.125, 0.125, 0.321], ["As", 0.375, 0.375, 0.321], ["As", 0.125, 0.625, 0.321], ["As", 0.375, 0.875, 0.321], ["As", 0.625, 0.125, 0.321], ["As", 0.875, 0.375, 0.321], ["As", 0.625, 0.625, 0.321], ["As", 0.875, 0.875, 0.321], ["In", 0.0, 0.0, 0.2751], ["In", 0.25, 0.25, 0.2751], ["In", 0.0, 0.5, 0.2751], ["In", 0.25, 0.75, 0.2751], ["In", 0.5, 0.0, 0.2751], ["In", 0.75, 0.25, 0.2751], ["In", 0.5, 0.5, 0.2751], ["In", 0.75, 0.75, 0.2751], ["As", 0.125, 0.375, 0.2293], ["As", 0.375, 0.125, 0.2293], ["As", 0.125, 0.875, 0.2293], ["As", 0.375, 0.625, 0.2293], ["As", 0.625, 0.375, 0.2293], ["As", 0.875, 0.125, 0.2293], ["As", 0.625, 0.875, 0.2293], ["As", 0.875, 0.625, 0.2293], ["In", 0.0, 0.25, 0.1834], ["In", 0.25, 0.0, 0.1834], ["In", 0.0, 0.75, 0.1834], ["In", 0.25, 0.5, 0.1834], ["In", 0.5, 0.25, 0.1834], ["In", 0.75, 0.0, 0.1834], ["In", 0.5, 0.75, 0.1834], ["In", 0.75, 0.5, 0.1834], ["As", 0.125, 0.125, 0.1376], ["As", 0.375, 0.375, 0.1376], ["As", 0.125, 0.625, 0.1376], ["As", 0.375, 0.875, 0.1376], ["As", 0.625, 0.125, 0.1376], ["As", 0.875, 0.375, 0.1376], ["As", 0.625, 0.625, 0.1376], ["As", 0.875, 0.875, 0.1376], ["In", 0.9968, 0.006, 0.0919], ["In", 0.2528, 0.2512, 0.0916], ["In", 0.0062, 0.4953, 0.0897], ["In", 0.2525, 0.7482, 0.0902], ["In", 0.4921, 0.0078, 0.0934], ["In", 0.7487, 0.2522, 0.0913], ["In", 0.4978, 0.498, 0.0926], ["In", 0.761, 0.7385, 0.094], ["As", 0.1498, 0.386, 0.0444], ["As", 0.397, 0.1472, 0.0452], ["As", 0.1484, 0.9048, 0.0482], ["As", 0.3592, 0.6014, 0.0414], ["As", 0.6528, 0.4093, 0.0493], ["As", 0.8669, 0.122, 0.0416], ["As", 0.6254, 0.8733, 0.0558], ["As", 0.8783, 0.6213, 0.0442], ["In", 0.0259, 0.241, 0.0097], ["In", 0.2535, 0.0497, 0.9989], ["In", 0.9967, 0.7853, 0.0165], ["In", 0.2826, 0.4707, 0.9743], ["In", 0.5303, 0.2938, 0.0035], ["In", 0.7552, 0.9614, 0.0028], ["In", 0.5267, 0.7129, 0.0207], ["In", 0.7493, 0.5271, 0.9826], ["Al", 0.7173, 0.4948, 0.748], ["O", 0.5004, 0.7407, 0.8198], ["O", 0.0799, 0.8082, 0.6939], ["Sm", 0.4506, 0.4947, 0.6588], ["O", 0.6342, 0.8959, 0.719], ["Al", 0.4206, 0.1676, 0.791], ["Al", 0.1559, 0.6619, 0.9414], ["Al", 0.0009, 0.4698, 0.9442], ["Al", 0.5416, 0.8138, 0.6899], ["O", 0.5766, 0.2666, 0.7039], ["Al", 0.6992, 0.9415, 0.5889], ["O", 0.6205, 0.8213, 0.5896], ["O", 0.4784, 0.0512, 0.8909], ["O", 0.4582, 0.7478, 0.7262], ["Al", 0.2793, 0.0485, 0.7379], ["Sm", 0.5185, 0.854, 0.5329], ["Al", 0.548, 0.3061, 0.5], ["O", 0.9272, 0.7352, 0.5321], ["O", 0.2969, 0.646, 0.9377], ["O", 0.7559, 0.2117, 0.8938], ["O", 0.7414, 0.7759, 0.8015], ["O", 0.9978, 0.0085, 0.684], ["O", 0.6125, 0.5875, 0.5867], ["O", 0.6627, 0.9617, 0.8356], ["Sm", 0.4193, 0.6145, 0.7742], ["Sm", 0.6588, 0.3894, 0.5913], ["Al", 0.3145, 0.3887, 0.7497], ["O", 0.0959, 0.6411, 0.4834], ["O", 0.3618, 0.4969, 0.7192], ["Sm", 0.9464, 0.333, 0.5532], ["O", 0.1868, 0.791, 0.5291], ["Al", 0.7494, 0.6699, 0.6718], ["Sm", 0.3364, 0.0056, 0.6337], ["Sm", 0.5511, 0.0722, 0.7043], ["Sm", 0.7956, 0.2159, 0.7614], ["O", 0.0234, 0.8551, 0.6147], ["O", 0.8495, 0.7649, 0.6898], ["O", 0.7459, 0.2018, 0.567], ["Al", 0.02, 0.5726, 0.8662], ["O", 0.247, 0.6728, 0.7659], ["O", 0.5712, 0.174, 0.9529], ["O", 0.0544, 0.9873, 0.8133], ["O", 0.7434, 0.7772, 0.9079], ["O", 0.4361, 0.2307, 0.8378], ["O", 0.3066, 0.3754, 0.6527], ["O", 0.576, 0.4687, 0.7623], ["O", 0.4309, 0.3622, 0.4751], ["O", 0.4658, 0.413, 0.5938], ["O", 0.5622, 0.3138, 0.8902], ["Sm", 0.2776, 0.7211, 0.5945], ["O", 0.4072, 0.5518, 0.8564], ["Al", 0.1402, 0.5052, 0.565], ["O", 0.2488, 0.1232, 0.8854], ["Al", 0.553, 0.3253, 0.7506], ["Al", 0.5209, 0.0359, 0.9422], ["Al", 0.2777, 0.9111, 0.5273], ["Sm", 0.151, 0.4367, 0.6696], ["Sm", 0.1468, 0.1441, 0.8212], ["O", 0.0649, 0.4495, 0.5252], ["O", 0.3492, 0.847, 0.483], ["Sm", 0.66, 0.6998, 0.8551], ["Sm", 0.6193, 0.1355, 0.8444], ["O", 0.2361, 0.8526, 0.6439], ["Al", 0.3901, 0.1375, 0.541], ["O", 0.7347, 0.6087, 0.7189], ["Al", 0.0942, 0.2341, 0.7268], ["O", 0.4188, 0.6711, 0.6384], ["O", 0.5327, 0.7586, 0.9082], ["Sm", 0.3034, 0.3303, 0.5902], ["O", 0.4046, 0.3536, 0.9691], ["Sm", 0.5213, 0.4127, 0.8353], ["O", 0.1382, 0.1517, 0.9732], ["O", 0.9889, 0.3335, 0.9588], ["Al", 0.7835, 0.1529, 0.6161], ["O", 0.0465, 0.4535, 0.8934], ["Al", 0.155, 0.1442, 0.5168], ["O", 0.8763, 0.9108, 0.7564], ["Al", 0.1119, 0.6442, 0.7764], ["O", 0.4833, 0.923, 0.663], ["Sm", 0.2715, 0.748, 0.7001], ["Sm", 0.0068, 0.0019, 0.5703], ["O", 0.6065, 0.4158, 0.5235], ["O", 0.3529, 0.8935, 0.5722], ["O", 0.5241, 0.0717, 0.7755], ["O", 0.8298, 0.9186, 0.5695], ["O", 0.2829, 0.5179, 0.56], ["O", 0.1756, 0.6163, 0.6569], ["O", 0.6462, 0.6824, 0.9775], ["Al", 0.6461, 0.1437, 0.5359], ["O", 0.1777, 0.3517, 0.7363], ["O", 0.0924, 0.6768, 0.8919], ["O", 0.8664, 0.3575, 0.835], ["O", 0.8826, 0.5967, 0.8586], ["O", 0.6873, 0.3798, 0.9603], ["Al", 0.6364, 0.7926, 0.9408], ["O", 0.4147, 0.2813, 0.7566], ["O", 0.6699, 0.515, 0.8497], ["O", 0.1209, 0.5342, 0.9641], ["Al", 0.8499, 0.8549, 0.5226], ["O", 0.8936, 0.3632, 0.4866], ["O", 0.3057, 0.0873, 0.7888], ["Sm", 0.0082, 0.4138, 0.7857], ["O", 0.9257, 0.1325, 0.6167], ["Sm", 0.4002, 0.2426, 0.9095], ["Sm", 0.5783, 0.88, 0.7848], ["Al", 0.8047, 0.4893, 0.8366], ["Sm", 0.9138, 0.7517, 0.9241], ["O", 0.7397, 0.1027, 0.7174], ["O", 0.5134, 0.2115, 0.5389], ["O", 0.3548, 0.1478, 0.5909], ["Sm", 0.2384, 0.458, 0.8528], ["O", 0.0436, 0.1779, 0.5456], ["O", 0.7218, 0.7955, 0.5102], ["O", 0.2469, 0.911, 0.7341], ["O", 0.6275, 0.2738, 0.7924], ["Sm", 0.0612, 0.9317, 0.7467], ["O", 0.8094, 0.1319, 0.8222], ["Sm", 0.4695, 0.5364, 0.5413], ["O", 0.3626, 0.0902, 0.6987], ["Al", 0.6853, 0.3376, 0.681], ["Al", 0.0315, 0.1246, 0.6526], ["O", 0.7597, 0.3734, 0.7244], ["O", 0.1393, 0.3261, 0.8241], ["Sm", 0.0044, 0.6971, 0.6458], ["O", 0.8183, 0.5201, 0.7849], ["Sm", 0.1069, 0.2519, 0.9138], ["O", 0.6166, 0.934, 0.9578], ["Al", 0.545, 0.7051, 0.6096], ["O", 0.9478, 0.8631, 0.8731], ["O", 0.1321, 0.1455, 0.4653], ["O", 0.3394, 0.4469, 0.7965], ["O", 0.563, 0.6241, 0.4822], ["O", 0.2815, 0.8855, 0.8778], ["Sm", 0.1085, 0.8438, 0.8482], ["O", 0.9406, 0.9532, 0.5031], ["O", 0.0999, 0.5616, 0.8218], ["O", 0.0425, 0.7654, 0.7892], ["O", 0.6545, 0.2065, 0.4871], ["Al", 0.6633, 0.2793, 0.9251], ["O", 0.9966, 0.1795, 0.8693], ["O", 0.137, 0.0457, 0.63], ["Sm", 0.8116, 0.9495, 0.6933], ["O", 0.4508, 0.707, 0.5632], ["O", 0.1458, 0.1098, 0.7424], ["O", 0.2598, 0.362, 0.9103], ["O", 0.2809, 0.2214, 0.5195], ["O", 0.7428, 0.2688, 0.6414], ["O", 0.0769, 0.7625, 0.9631], ["O", 0.0264, 0.5689, 0.7445], ["O", 0.8302, 0.6322, 0.6302], ["O", 0.6255, 0.0087, 0.5494], ["O", 0.6281, 0.4505, 0.6577], ["O", 0.0922, 0.638, 0.5763], ["O", 0.9787, 0.2519, 0.7572], ["O", 0.1763, 0.0098, 0.5319], ["Al", 0.8649, 0.2246, 0.8587], ["Al", 0.3334, 0.0083, 0.8964], ["Sm", 0.867, 0.7091, 0.7565], ["O", 0.4075, 0.0198, 0.5121], ["Sm", 0.382, 0.7196, 0.8827], ["Sm", 0.8462, 0.9416, 0.8237], ["O", 0.3705, 0.0216, 0.9509], ["O", 0.8187, 0.4591, 0.5701], ["O", 0.8904, 0.5612, 0.9482], ["O", 0.0651, 0.2471, 0.6759], ["Al", 0.0671, 0.7075, 0.5301], ["O", 0.7194, 0.028, 0.6308], ["Al", 0.0998, 0.9135, 0.6544], ["O", 0.1152, 0.4027, 0.6014], ["O", 0.6193, 0.7223, 0.659], ["O", 0.8695, 0.8564, 0.9809], ["Sm", 0.7842, 0.6325, 0.5669]]}, "definitions": "The barrier for holes is the channel's valence edge less the insulator's, and that for electrons is the insulator's conduction edge less the channel's. By our own rule, the glass's valence edge passes over one filled level for every 20 anions, which in oxides usually puts it 0.2 to 0.7 eV under the highest, and with nitrogen can put it further. Its conduction edge passes over up to as many empty levels that are spread over fewer than ten atoms.", "run_times": ["r²SCAN and HSE06 on the channel's crystal in our DFT code (8 atoms): 52 s on 16 vCPUs (AMD EPYC).", "melt, quench and vibrations of the glass with PET-MAD, 6 runs (105 atoms): 2,243 to 2,611 s each on 4 vCPUs (AMD EPYC).", "r²SCAN relaxation of the glass in our DFT code, 6 runs (105 atoms): 200 to 678 s each on 16 vCPUs (AMD EPYC, Intel Xeon).", "levels of the glass in our DFT code, once with HSE06 and twice with dielectric-dependent PBE0, 6 runs (105 atoms): 163 to 250 s each on 16 vCPUs (AMD EPYC).", "melt and quench of the insulator on the channel with PET-MAD, 10 runs (260 atoms): 699 to 1,397 s each on 16 vCPUs (AMD EPYC, Intel Xeon).", "r²SCAN relaxation of the stack in our DFT code, 10 runs (260 atoms): 432 to 1,750 s each on 16 vCPUs (AMD EPYC, Intel Xeon)."]}